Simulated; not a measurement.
{"formula": "Ba2IrIn6", "space_group": "P-3m1", "property": "Bader charges", "method": {"name": "r²SCAN, with Bader's analysis of the density", "program": "our DFT code", "known_error": "In our tests on over 100 crystals, our DFT code's and VASP's mean charges of an element differed by 0.01 e in the median, and by about 0.3 e at most, in perchlorates, where our DFT code's match a calculation with all the electrons."}, "notes": ["A Bader charge is not an oxidation state: in a salt it's usually smaller, and in an alloy it also counts how the atoms share the space.", "Our own script averages the atoms' charges, and gives any maximum of the density on a bond between two like atoms of a non-metal or metalloid to those atoms.", "Electrons between the atoms, as in an electride, count as an atom's unless the density has a maximum there.", "The values leave out spin–orbit coupling."], "structure": {"cell": {"a": 6.939, "c": 6.087}, "sites": [["Ba", "2d", "1/3", "2/3", 0.2015], ["Ir", "1a", 0, 0, 0], ["In", "6i", 0.1645, 0.8355, 0.6964]], "relaxed_in": "r²SCAN", "starting_structure": "a calculated one from the Alexandria database"}, "values": {"mean_charges_e": {"Ba": 1.14, "Ir": -1.34, "In": -0.16}, "mean_basin_volumes_Å3": {"Ba": 27.9, "Ir": 27.9, "In": 28.3}}, "ground_state": {"method": "r²SCAN", "program": "our DFT code", "energy_above_hull_meV_per_atom": 89, "magnetic_order": "none"}, "run_times": {"this_property": ["Our DFT code, r²SCAN single point with Bader charges (9 atoms, 384 k-points): 17 s on 4 vCPUs (AMD EPYC)."]}}